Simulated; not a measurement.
{"formula": "GdNi2GeSi", "space_group": "I4mm", "property": "Bader charges", "method": {"name": "r²SCAN, with Bader's analysis of the density", "program": "our DFT code", "known_error": "In our tests on over 100 crystals, our DFT code's and VASP's mean charges of an element differed by 0.01 e in the median, and by about 0.3 e at most, in perchlorates, where our DFT code's match a calculation with all the electrons."}, "notes": ["A Bader charge is not an oxidation state: in a salt it's usually smaller, and in an alloy it also counts how the atoms share the space.", "Our own script averages the atoms' charges, and gives any maximum of the density on a bond between two like atoms of a non-metal or metalloid to those atoms.", "Electrons between the atoms, as in an electride, count as an atom's unless the density has a maximum there.", "The remaining notes are on the crystal's structure and ground state.", "r²SCAN can choose the wrong magnetic order in a metal."], "structure": {"cell": {"a": 4.012, "c": 9.652}, "sites": [["Gd", "2a", 0, 0, 0], ["Ni", "4b", 0, 0.5, 0.2442], ["Ge", "2a", 0, 0, 0.3724], ["Si", "2a", 0, 0, 0.6322]], "relaxed_in": "r²SCAN", "starting_structure": "a calculated one from the Open Quantum Materials Database"}, "values": {"mean_charges_e": {"Gd": 1.6, "Ni": -0.47, "Ge": -0.54, "Si": -0.12}, "mean_basin_volumes_Å3": {"Gd": 16.6, "Ni": 13.8, "Ge": 17.9, "Si": 15.5}}, "ground_state": {"method": "r²SCAN", "program": "our DFT code", "energy_above_hull_meV_per_atom": 0, "magnetic_order": "antiferromagnetic"}, "run_times": {"this_property": ["Our DFT code, r²SCAN single point with Bader charges (10 atoms, 576 k-points, spin-polarised): 57 s on 4 vCPUs (AMD EPYC)."]}}